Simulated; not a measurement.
{"formula": "Ba0.762Pb0.238TiO3", "space_group": "P4mm", "property": "random alloy", "of": {"alloy": "Ba1-xPbxTiO3", "x": 0.238}, "method": {"name": "r²SCAN on a special quasirandom cell of 105 atoms, at 0 K and without the entropy of mixing; the gap is HSE06's without spin–orbit coupling, self-consistent on one k-point, plus what a dense mesh adds in the end members, and with degenerate band edges averaged", "program": "The DFT code, and icet 4.0 for the arrangement", "known_error": "In our tests on 25 oxides of early transition metals to which it gave 2 to 4 eV, HSE06 missed the measured gap, mostly an edge of absorption, by 0.4 eV on average, and was usually too wide; in 15 alloys, mostly of tetrahedral semiconductors, its bowing was 0.2 eV off on average."}, "notes": ["In our tests two codes' mixing energies differed by up to 1.3 meV per atom, which here would be 0.04 eV in the interaction parameter.", "The distances are means over each shared site's 12 nearest atoms.", "The formation energy is relative to bcc Ba, fcc Pb, ω-Ti (lower in r²SCAN than its usual form) and O₂ molecules.", "Our list of phases has no other structure of this formula, so none was compared."], "caution": "Some of these results are doubtful; see the notes after them.", "structure": {"cell": {"a": 3.956, "c": 4.142}, "sites": [[{"Ba": 0.762, "Pb": 0.238}, "1a", 0, 0, 0], ["Ti", "1b", 0.5, 0.5, 0.4974], ["O", "1b", 0.5, 0.5, 0.0621], ["O", "2c", 0.5, 0, 0.549]], "relaxed_in": "r²SCAN", "starting_structure": "one between the relaxed BaTiO3 and PbTiO3, both begun in the structure of BaTiO3, which is a measured one from the Crystallography Open Database"}, "values": {"band_gap_eV": 3.51, "band_gap_with_spin_orbit_eV": 3.51, "gap_type": "indirect", "valence_top_at": "A", "conduction_bottom_at": "Γ", "least_direct_gap_eV": 4.11, "gaps_to_the_conduction_edge_at_other_points_eV": {"Z": 3.6}, "bowing_at_this_x_eV": -0.22, "end_members_gaps_in_this_structure_eV": {"BaTiO3": 3.31, "PbTiO3": 3.06}, "mixing_energy_meV_per_atom": 2.4, "interaction_parameter_eV_per_shared_site": 0.067, "formation_energy_eV_per_atom": -3.199, "density_g_per_cm3": 6.4, "volume_Å3_per_atom": 12.97, "volume_above_vegards_law_percent": -0.7, "mean_nearest_neighbour_distances_Å": {"Ba–O": 2.85, "Pb–O": 2.86}}, "ground_state": {"method": "r²SCAN", "program": "dft", "energy_above_hull_meV_per_atom": 4}, "notes_on_the_results": {"notes": ["The bowing is of the gap from A to Γ, which is 3.31 eV in BaTiO3 and 3.98 in PbTiO3.", "By a learned potential, BaTiO3 would distort in this structure and gain 3 meV per atom. Its energy and volume leave that out, while the alloy's cell was free to distort, so the mixing energy may be too low, and the departure from Vegard's law may be the distortion's.", "The structure is the supercell's average, in BaTiO3's symmetry, and the atoms lie up to 0.27 Å from its sites. A learned potential took the relaxation's first steps, and DFT finished it."]}, "run_times": {"this_property": ["r²SCAN single point, 6 runs (5 atoms): from 4 s (588 k-points) to 11 s (200 k-points, spin-polarised) on 4 vCPUs (Intel Xeon), summing to 50 s.", "r²SCAN relaxation, 6 runs (5 atoms): from 7 s (5×5×5 k-mesh, 5 steps) to 52 s (128 k-points, 17 steps) on 4 vCPUs, summing to 1.9 min.", "r²SCAN relaxation (105 atoms, 2×2×2 k-mesh, 8 steps): 9.8 min on 16 vCPUs (AMD EPYC).", "r²SCAN single point with band energies, 8 runs (5 atoms): from 2 s (128 k-points, bands at 6 k-points) to 6 s (21 k-points, bands at 4 k-points) on 4 vCPUs, summing to 32 s.", "r²SCAN single point with band energies (105 atoms, 1 k-point, bands at 3 k-points): 2.2 min on 16 vCPUs (Intel Xeon).", "The learned potential PET-MAD, first guess at the structure, which DFT may not use (5 atoms): 8 s on 4 vCPUs (AMD EPYC).", "The learned potential PET-MAD, relaxations of the shaken end members, with the choice of their supercell (105 atoms): 1.8 min on 4 vCPUs (Intel Xeon).", "HSE06 single point with band energies, 4 runs (5 atoms, bands at 4 k-points): from 20 s (21 k-points) to 38 s (180 k-points) on 16 vCPUs, summing to 1.7 min.", "icet and the learned potential PET-MAD, search for a special quasirandom structure, and its relaxation to start DFT from (105 atoms): 2.5 min on 4 vCPUs (Intel Xeon).", "r²SCAN+SOC single point with band energies, 2 runs (5 atoms, 21 k-points, bands at 4 k-points): 18 to 19 s each on 4 vCPUs (Intel Xeon).", "HSE06 single point with unfolded bands (105 atoms, 1 k-point, bands at 3 k-points): 39 min on 16 vCPUs (Intel Xeon).", "Together these used 15 vCPU-hours.", "Its runs, timed or not, include those on its pure end members."]}}